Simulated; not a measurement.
{"formula": "LaAg3", "space_group": "P6_3/mmc", "property": "Bader charges", "method": {"name": "r²SCAN, with Bader's analysis of the density", "program": "our DFT code", "known_error": "In our tests on over 100 crystals, our DFT code's and VASP's mean charges of an element differed by 0.01 e in the median, and by about 0.3 e at most, in perchlorates, where our DFT code's match a calculation with all the electrons."}, "notes": ["A Bader charge is not an oxidation state: in a salt it's usually smaller, and in an alloy it also counts how the atoms share the space.", "Our own script averages the atoms' charges, and gives any maximum of the density on a bond between two like atoms of a non-metal or metalloid to those atoms.", "Electrons between the atoms, as in an electride, count as an atom's unless the density has a maximum there."], "caution": "The crystal's structure or ground state is in some doubt; see the notes after the results.", "structure": {"cell": {"a": 6.678, "c": 4.815}, "sites": [["La", "2c", "1/3", "2/3", 0.25], ["Ag", "6h", 0.8562, 0.7124, 0.25]], "relaxed_in": "r²SCAN", "starting_structure": "a guess, made by putting other elements into a known structure and scaling its cell"}, "values": {"mean_charges_e": {"La": 1.58, "Ag": -0.53}, "mean_basin_volumes_Å3": {"La": 23.2, "Ag": 23.2}}, "ground_state": {"method": "r²SCAN", "program": "our DFT code", "energy_above_hull_meV_per_atom": 76, "magnetic_order": "none"}, "notes_on_the_results": {"notes": ["The remaining notes are on the crystal's structure and ground state.", "Another structure of this formula, one from OQMD in space group Cmcm, lies 70 meV per atom below the crystal."]}, "run_times": {"this_property": ["Our DFT code, r²SCAN single point with Bader charges (8 atoms, 640 k-points): 33 s on 4 vCPUs (Intel Xeon)."]}}